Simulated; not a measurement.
{"material": "amorphous SiO₂/largely crystalline HfO₂ with an oxide layer of 50% Al and 50% Ti, at 3.6×10¹⁴ cations/cm²", "family": "thinner and thicker dipole layers between amorphous silica and largely crystalline hafnia", "design": {"dopant": "Al", "codopant": "Ti", "share": 50, "cations": 4}, "added_cations_1e14_per_cm2": {"Al": 1.81, "Ti": 1.81}, "method": "Learned potentials made this structure. NEP89 quenched the two films, and PET-MAD relaxed them, and then, with every mass set to 25 u, melted the middle of the stack at 5000 K, held it at 3200 K for 4.5 ps, cooled it to 1400 K in 9 ps and then to 100 K, and relaxed it. r²SCAN at 500 eV (PAW, Γ point, dipole correction) then relaxed it for up to 12 steps, towards 0.12 eV/Å. Atoms tagged 0 stayed where the potentials put them, and those tagged 2 moved as one body. The undoped stacks' and crystalline oxides' values were calculated beforehand in the DFT code, with the same PAW files. A threshold shift is the vacuum step of a blank, which is the same stack with a layer of HfO₂, less this stack's. The blank's layer has as many cations as this one. What HSE06 adds to the blank is taken from a blank with eight. No cell was tested for whether bonds still join the silica to the hafnia.", "check_against_measurements": "At this dose the method failed its check. With La, Al and Y, mean shifts from the blank were 0.165 V off, where predicting no shift gives 0.166, though the three came out in the measured order. From the stack with no layer, which wasn't the check's zero, they were 0.05 V off. The measured values were interpolated or scaled from other doses, and the other elements and quantities are unchecked at this one. Measured with Al alone, in other stacks: +40 mV for each 10¹⁴/cm² (Suarez-Segovia et al., IEEE Electron Device Letters), and +0.12 V for 0.56 nm of its oxide (Zheng et al., IEEE Transactions on Electron Devices, 2022). Measured with Ti alone, in other stacks: about +0.25 V for 1 nm of its oxide (Maeng et al., Applied Physics Letters 96, 082905, 2010).", "limits": "There is no silicon channel, gate metal or fixed charge, and the layer was put at the interface by hand. The potentials have no explicit long-range electrostatics. PET-MAD's energies favour large dipoles more than r²SCAN's do, so it probably exaggerates differences between layers. The slab's free faces can set its gap. The melt's height is fixed by an assumed volume for each oxide, which the added thickness mostly repeats.", "note": "This is one small glass. Its step scatters from glass to glass by 0.6 to 1.2 V, depending on the layer, so only the mean of many is a prediction. A state's shares are as the DFT code divides it among the atoms, and another division would give other shares.", "zero_of_the_shifts": "The blank only adds HfO₂ to HfO₂, which should shift nothing, yet its vacuum step lies 0.21 ± 0.05 V from that of the stack with no layer, for an unknown cause. So the zero of these shifts is unsure by about that much, and those from the blank were mostly more negative than the measured ones.", "threshold_shift_of_all_cells_V": {"mean": 0.027, "standard_error": 0.071, "cells": 127, "mean_from_the_stack_with_no_layer": 0.244}, "r2SCAN": {"vacuum_step_hafnia_less_silica_eV": -1.811, "slab_gap_eV": 4.045, "highest_filled_state_shares": {"Si": 0.03, "O": 0.95, "Hf": 0.0, "Al": 0.01, "Ti": 0.01}, "lowest_empty_state_shares": {"Si": 0.02, "O": 0.22, "Hf": 0.04, "Al": 0.0, "Ti": 0.72}, "threshold_shift_V": 0.454, "largest_force_left_eV_per_angstrom": 0.081, "dopants": {"Al": {"effective_coordination_number": 3.7, "oxygen_bond_angstrom": 1.76, "share_of_its_oxygens_on_Si": 0.88, "share_of_its_oxygens_on_Hf": 0.12}, "Ti": {"effective_coordination_number": 3.87, "oxygen_bond_angstrom": 1.814, "share_of_its_oxygens_on_Si": 0.62, "share_of_its_oxygens_on_Hf": 0.25}}, "Si_O_Si_bridges": 41, "oxygens_on_one_Si": 14, "O_O_bonds": 0}, "structure_from_the_learned_potentials": {"cell_angstrom": [10.5, 10.5, 28.0], "elements": "Si Si O O O O Si Si O Si Si Si O O Si O O O O O Si Si Si O Si Si O O Si Si O Si O O O O O Si Si O O O O O O O O O O O Si O Si O O O Si O O O Si O O O O O O O O Si Si O O O O O O O O Hf Hf O Hf Hf O O Hf O O Hf Hf O O O Hf O O O O O O O Hf O O Hf Hf Hf Hf O O Hf Hf O O O Hf Hf O O O O O O Hf O O Hf Hf O O O O Hf O O Hf O O O Hf O Hf O O Al O O Ti O O O Ti O Al", "tags": "01010001011101111101010101100000111011110001101110110101101000011001101012222211222222211221121212121111111222211221222111212212121221111122111111111111111", "positions_angstrom": [[0.085, 1.847, 6.466], [1.036, 8.103, 9.485], [5.733, 1.923, 9.129], [0.949, 1.981, 11.311], [9.48, 2.924, 5.835], [9.494, 8.159, 6.406], [8.336, 3.964, 6.462], [1.256, 8.87, 12.552], [6.788, 7.422, 6.176], [3.231, 3.639, 11.508], [6.774, 1.892, 10.375], [1.661, 1.432, 12.656], [6.843, 3.628, 5.887], [6.156, 7.206, 11.935], [4.763, 7.786, 11.435], [1.792, 4.376, 11.493], [8.273, 7.165, 13.573], [1.862, 7.847, 13.634], [8.656, 5.58, 6.357], [9.269, 9.254, 15.169], [0.212, 9.227, 6.757], [0.37, 3.548, 11.301], [4.4, 2.756, 8.734], [7.009, 5.052, 13.011], [8.275, 7.118, 6.838], [8.8, 7.428, 9.935], [1.386, 8.725, 10.95], [4.267, 8.167, 5.395], [3.259, 9.254, 6.145], [3.869, 7.798, 8.513], [1.657, 8.867, 6.034], [5.261, 3.991, 6.148], [4.938, 0.42, 13.839], [8.326, 6.288, 11.001], [2.042, 4.802, 14.22], [4.216, 2.88, 5.523], [3.282, 2.64, 15.275], [5.786, 10.262, 12.629], [7.48, 6.447, 12.373], [3.57, 3.213, 10.015], [1.594, 2.156, 5.917], [10.28, 0.24, 6.27], [2.362, 7.375, 8.941], [4.777, 7.865, 9.823], [1.835, 10.362, 12.82], [8.092, 7.309, 8.458], [8.302, 1.757, 9.782], [3.163, 2.236, 12.525], [6.63, 3.285, 11.196], [3.715, 9.208, 7.715], [6.001, 3.912, 12.553], [8.644, 8.885, 10.619], [5.203, 6.975, 6.074], [4.46, 4.439, 12.161], [8.313, 3.641, 8.042], [10.132, 8.684, 12.926], [9.482, 7.903, 14.339], [0.012, 2.103, 8.068], [10.363, 7.027, 9.676], [4.516, 6.73, 7.514], [3.172, 1.799, 6.194], [5.078, 5.465, 5.448], [3.427, 1.845, 7.805], [9.838, 3.753, 12.513], [10.12, 3.764, 9.912], [3.462, 0.288, 5.638], [4.916, 3.97, 7.76], [4.653, 9.289, 11.978], [6.286, 0.75, 11.391], [9.313, 2.744, 8.936], [2.062, 3.801, 15.47], [0.502, 9.185, 8.376], [0.4, 9.235, 18.265], [4.322, 4.285, 20.792], [1.845, 2.529, 22.55], [4.654, 6.034, 22.604], [9.904, 2.527, 22.605], [1.846, 6.032, 22.551], [5.332, 0.799, 16.954], [9.298, 6.082, 17.041], [3.212, 9.531, 21.077], [7.094, 9.533, 22.549], [5.799, 7.78, 22.179], [0.548, 4.277, 22.18], [4.322, 0.782, 20.793], [1.794, 7.782, 20.592], [0.547, 7.778, 22.179], [3.593, 6.851, 12.022], [0.672, 3.622, 16.342], [0.55, 0.778, 22.18], [8.462, 9.53, 21.077], [5.744, 2.952, 13.782], [2.838, 4.487, 16.823], [9.574, 0.779, 20.792], [4.258, 2.501, 17.292], [7.044, 7.778, 20.592], [2.944, 2.641, 18.862], [1.845, 9.53, 22.55], [2.876, 0.703, 17.105], [7.096, 6.033, 22.552], [5.434, 7.925, 16.937], [5.613, 9.571, 18.834], [6.823, 4.3, 18.456], [8.327, 4.353, 16.984], [5.663, 2.557, 18.785], [1.701, 7.715, 18.517], [1.56, 4.221, 18.458], [3.211, 6.034, 21.077], [5.797, 0.78, 22.18], [4.654, 9.531, 22.604], [7.092, 2.53, 22.549], [4.214, 9.564, 17.389], [9.246, 9.71, 17.082], [9.905, 6.028, 22.602], [1.794, 4.281, 20.594], [7.155, 9.558, 13.045], [8.461, 2.528, 21.078], [8.462, 6.029, 21.077], [4.652, 2.534, 22.605], [8.157, 9.576, 18.926], [5.356, 4.249, 16.946], [2.89, 9.492, 18.991], [9.572, 4.276, 20.793], [8.182, 2.545, 18.871], [3.212, 2.533, 21.077], [7.044, 0.78, 20.593], [0.069, 0.79, 16.925], [5.797, 4.282, 22.181], [9.381, 2.464, 17.062], [7.042, 4.282, 20.594], [5.708, 6.069, 18.616], [1.794, 0.783, 20.592], [9.573, 7.78, 20.79], [6.806, 7.816, 18.504], [8.267, 7.783, 17.076], [2.962, 5.985, 18.906], [6.758, 0.822, 18.52], [8.85, 2.481, 15.113], [4.323, 7.783, 20.791], [9.904, 9.528, 22.604], [1.434, 0.717, 18.421], [8.214, 6.033, 18.937], [4.312, 6.142, 17.067], [4.139, 6.364, 14.994], [9.212, 0.82, 12.567], [4.342, 2.004, 13.987], [8.043, 0.816, 16.985], [10.118, 6.789, 15.326], [9.61, 2.242, 13.575], [0.468, 6.022, 18.148], [2.919, 7.856, 16.991], [0.956, 2.047, 13.968], [2.979, 6.361, 13.691], [0.388, 2.595, 18.662], [8.647, 9.716, 12.167]]}, "structure_after_r2SCAN": {"cell_angstrom": [10.5, 10.5, 28.0], "elements": "Si Si O O O O Si Si O Si Si Si O O Si O O O O O Si Si Si O Si Si O O Si Si O Si O O O O O Si Si O O O O O O O O O O O Si O Si O O O Si O O O Si O O O O O O O O Si Si O O O O O O O O Hf Hf O Hf Hf O O Hf O O Hf Hf O O O Hf O O O O O O O Hf O O Hf Hf Hf Hf O O Hf Hf O O O Hf Hf O O O O O O Hf O O Hf Hf O O O O Hf O O Hf O O O Hf O Hf O O Al O O Ti O O O Ti O Al", "tags": "01010001011101111101010101100000111011110001101110110101101000011001101012222211222222211221121212121111111222211221222111212212121221111122111111111111111", "positions_angstrom": [[0.085, 1.847, 6.466], [1.046, 8.119, 9.482], [5.733, 1.923, 9.129], [0.961, 2.048, 11.287], [9.48, 2.924, 5.835], [9.494, 8.159, 6.406], [8.336, 3.964, 6.462], [1.277, 8.953, 12.511], [6.788, 7.422, 6.176], [3.25, 3.711, 11.496], [6.768, 1.976, 10.374], [1.68, 1.504, 12.627], [6.843, 3.628, 5.887], [6.158, 7.296, 11.958], [4.789, 7.876, 11.404], [1.812, 4.446, 11.437], [8.278, 7.278, 13.573], [1.885, 7.958, 13.618], [8.656, 5.58, 6.357], [9.365, 9.39, 15.11], [0.212, 9.227, 6.757], [0.394, 3.617, 11.253], [4.4, 2.756, 8.734], [7.01, 5.138, 13.016], [8.275, 7.118, 6.838], [8.794, 7.47, 9.931], [1.422, 8.787, 10.918], [4.267, 8.167, 5.395], [3.259, 9.254, 6.145], [3.869, 7.798, 8.513], [1.657, 8.867, 6.034], [5.261, 3.991, 6.148], [4.923, 0.468, 13.859], [8.316, 6.349, 11.014], [2.083, 4.928, 14.143], [4.216, 2.88, 5.523], [3.356, 2.817, 15.218], [5.791, 10.351, 12.633], [7.483, 6.536, 12.384], [3.602, 3.238, 10.023], [1.594, 2.156, 5.917], [10.28, 0.24, 6.27], [2.362, 7.375, 8.941], [4.808, 7.915, 9.796], [1.862, 10.438, 12.779], [8.092, 7.309, 8.458], [8.301, 1.791, 9.811], [3.18, 2.312, 12.511], [6.628, 3.414, 11.123], [3.715, 9.208, 7.715], [6.019, 4.001, 12.507], [8.618, 8.938, 10.591], [5.203, 6.975, 6.074], [4.466, 4.525, 12.16], [8.313, 3.641, 8.042], [10.15, 8.76, 12.86], [9.518, 8.023, 14.287], [0.012, 2.103, 8.068], [10.363, 7.065, 9.716], [4.516, 6.73, 7.514], [3.172, 1.799, 6.194], [5.078, 5.465, 5.448], [3.427, 1.845, 7.805], [9.876, 3.842, 12.474], [10.125, 3.797, 9.874], [3.462, 0.288, 5.638], [4.916, 3.97, 7.76], [4.68, 9.385, 11.933], [6.272, 0.896, 11.449], [9.313, 2.744, 8.936], [2.14, 3.972, 15.418], [0.502, 9.185, 8.376], [0.457, 9.419, 18.181], [4.362, 4.497, 20.716], [1.885, 2.742, 22.474], [4.694, 6.247, 22.528], [9.944, 2.74, 22.528], [1.885, 6.244, 22.474], [5.389, 1.017, 16.875], [9.35, 6.271, 16.992], [3.251, 9.744, 21.001], [7.134, 9.746, 22.472], [5.839, 7.993, 22.102], [0.587, 4.489, 22.103], [4.361, 0.995, 20.717], [1.834, 7.995, 20.515], [0.586, 7.99, 22.102], [3.598, 6.949, 11.966], [0.764, 3.768, 16.294], [0.59, 0.99, 22.104], [8.502, 9.743, 21.001], [5.804, 2.975, 13.692], [2.902, 4.693, 16.75], [9.614, 0.991, 20.716], [4.323, 2.712, 17.24], [7.084, 7.99, 20.515], [3.0, 2.862, 18.794], [1.885, 9.742, 22.474], [2.926, 0.92, 17.047], [7.136, 6.246, 22.475], [5.494, 8.128, 16.857], [5.66, 9.778, 18.746], [6.876, 4.504, 18.385], [8.392, 4.545, 16.927], [5.714, 2.76, 18.725], [1.765, 7.912, 18.438], [1.608, 4.41, 18.385], [3.25, 6.246, 21.001], [5.836, 0.993, 22.103], [4.693, 9.743, 22.528], [7.132, 2.742, 22.473], [4.27, 9.771, 17.294], [9.311, 9.899, 17.008], [9.944, 6.241, 22.526], [1.834, 4.493, 20.518], [7.169, 9.651, 13.026], [8.501, 2.74, 21.002], [8.501, 6.241, 21.0], [4.691, 2.747, 22.529], [8.21, 9.781, 18.85], [5.423, 4.451, 16.879], [2.948, 9.69, 18.906], [9.612, 4.489, 20.717], [8.227, 2.742, 18.802], [3.251, 2.746, 21.001], [7.084, 0.992, 20.516], [0.122, 0.983, 16.861], [5.836, 4.494, 22.104], [9.431, 2.65, 16.991], [7.081, 4.495, 20.518], [5.764, 6.275, 18.543], [1.834, 0.996, 20.516], [9.612, 7.992, 20.714], [6.854, 8.023, 18.424], [8.326, 7.973, 17.015], [3.022, 6.198, 18.829], [6.812, 1.024, 18.44], [8.894, 2.665, 15.055], [4.362, 7.995, 20.714], [9.944, 9.741, 22.528], [1.482, 0.914, 18.346], [8.26, 6.236, 18.87], [4.369, 6.35, 16.996], [4.195, 6.516, 14.931], [9.236, 0.89, 12.533], [4.379, 2.08, 13.953], [8.102, 1.001, 16.912], [10.169, 6.907, 15.262], [9.64, 2.331, 13.525], [0.528, 6.222, 18.073], [2.973, 8.057, 16.906], [0.975, 2.107, 13.939], [3.015, 6.492, 13.645], [0.433, 2.796, 18.61], [8.646, 9.803, 12.117]]}, "run_times": ["melt and quench of 2 cells with the learned potential PET-MAD, 64 runs (155 atoms): 1,878 to 4,129 s each on 4 vCPUs (AMD EPYC, Intel Xeon).", "r²SCAN relaxation, 128 runs (155 atoms): 105 to 705 s each on 16 vCPUs (AMD EPYC, Intel Xeon).", "HSE06 single point, 4 runs (155 atoms): 358 to 824 s each on 16 vCPUs (AMD EPYC, Intel Xeon)."]}